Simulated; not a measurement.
{"formula": "WMo3S8", "space_group": "P-6m2", "property": "point defect", "of": {"defect": "S vacancy", "site": ["S", "2h", "1/3", "2/3", 0.4375]}, "method": {"name": "r²SCAN+rVV10 supercell at one k-point, searched from several starting structures in PBEsol, corrected for its size, and set against HSE06's band edges", "program": "VASP 6.6.1, with our DFT code for the band edges and the permittivity, and pydefect 0.10.1 for the correction", "known_error": "Seven anion vacancies' levels were 0.6 eV from measured ones on average; formation energies were 0.5 eV off for Schottky and Frenkel pairs, nearly all in halides, and a like calculation of neutral oxygen vacancies was 0.8 eV off."}, "caution": "Some of these results are doubtful; see the notes after them.", "structure": {"cell": {"a": 3.172, "c": 24.897}, "sites": [["W", "1a", 0, 0, 0], ["Mo", "1b", 0, 0, 0.5], ["Mo", "2h", "1/3", "2/3", 0.2503], ["S", "2g", 0, 0, 0.1878], ["S", "2g", 0, 0, 0.3128], ["S", "2h", "1/3", "2/3", 0.0627], ["S", "2h", "1/3", "2/3", 0.4375]], "relaxed_in": "r²SCAN+rVV10", "starting_structure": "a calculated one from the Alexandria database"}, "values": {"host_band_gap_eV": 1.4, "stable_charges": [0, -1], "transition_levels": [{"charges": "0/-1", "above_valence_band_eV": 0.94, "below_conduction_band_eV": 0.46}], "formation_energy_with_fermi_level_at_valence_band_top_eV": {"0": 1.77, "-1": 2.71}, "formation_energy_with_fermi_level_in_mid_gap_eV": 1.77, "growth_for_these_energies": {"favours_the_defect": "most", "chemical_potentials_from_elements_at_0_K_eV": {"S": -1.38}, "in_equilibrium_with": ["elemental W", "solid MoS₂ from the Materials Project"]}, "opposite_growth": {"chemical_potentials_from_elements_at_0_K_eV": {"S": 0.0}, "in_equilibrium_with": ["elemental S"], "adds_to_formation_energy_eV": 1.38}, "unpaired_electrons": {"0": 0, "-1": 1}, "capture_of_a_carrier": {"charge_before": -1, "captures": "hole", "zero_phonon_line_eV": 0.94, "relaxation_energy_eV": 0.06, "mean_phonon_energy_meV": null, "huang_rhys_factor": null, "classical_barrier_to_nonradiative_capture_eV": null, "emission_peak_if_radiative_eV": 0.89, "emission_width_at_300_K_eV": 0.13}}, "ground_state": {"method": "r²SCAN+rVV10", "program": "our DFT code", "energy_above_hull_meV_per_atom": 0, "magnetic_order": "none"}, "notes_on_the_results": {"notes": ["Charges from +2 to −2 were calculated, in a supercell of 108 atoms whose images lie 9.5 Å apart. There, at one mean-value k-point, away from Γ, VASP relaxed eleven defect structures with PBEsol, and then, with r²SCAN+rVV10, the best at each charge that the defect held. A relaxation stops, often at its first step in the second functional, once it is predicted to gain under 4 meV more in the first or 8 meV in the second, and that gain is counted. One that runs out of steps may have up to 50 meV left. The size correction (after Kumagai and Oba) uses a static permittivity taken as 5.7 to 14.4 by axis. In our DFT code's perturbation theory with r²SCAN a polar vibration is too near zero in frequency to fix the permittivity, and that vibration is taken as real and very soft. Of three sites it is on the one that is lowest at a charge of +2, by 0.01 and 0.23 eV in PBEsol. Its other charges were started only there, and on another site its levels may differ. Of the four sites that S has, only three were calculated.", "Aligned by the mean electrostatic potential, HSE06's valence-band top lies 0.26 eV below r²SCAN+rVV10's, and its conduction-band bottom 0.13 eV above r²SCAN+rVV10's, whose gap is 1.01 eV with the supercell's settings. These values leave out spin–orbit coupling, which narrows the ground state's gap by 0.02 eV. Unless it is said below, a deep level stays put while those edges move, so its depth changes by that edge's shift.", "At a charge of 0, its 3 nearest Mo (at first 2.40 Å away) move by under 0.05 Å on average. At a charge of −1, with one unpaired electron and 77% of the atoms' spin on two Mo, its 3 nearest Mo (at first 2.40 Å away) move by under 0.05 Å on average.", "At a charge of −1 the defect can capture a hole from the valence-band top, which frees 0.94 eV. The atoms then move, by 1.0 amu^½ Å in mass-weighted distance, and give 0.06 eV to phonons, so the emission peaks at 0.89 eV. They relax too little within the cell for the phonons' energy to be told from noise, but by a classical estimate the band is 0.13 eV wide at half its height at 300 K. As it came, that energy is 31 meV, for a Huang–Rhys factor of 1.8, which is only for information. The two states' parabolas cross 3.5 eV up, which is the classical barrier to capture without light. Any error in HSE06's gap passes into these energies. With so little relaxation the barrier can't be told from noise either. In our tests in GaN, this method's emission peaks were 0.15 to 0.9 eV too low.", "These further numbers aren't settled. A state at a charge of −2 isn't counted, since a carrier is too loosely held for this method to be trusted on its energy. If it is counted, then by r²SCAN+rVV10's own states, at 0, −1 and −2, (−1/−2) lies 0.12 eV below the conduction-band bottom. A carrier in a wide orbital is counted from its band edge there, and moves with it from r²SCAN to HSE06. The energy of so spread an electron depends on the cell. At its one k-point, the perfect crystal's lowest empty level lies 0.23 eV above the conduction-band bottom.", "The remaining notes are on the crystal's structure and ground state.", "The crystal's relaxation began in space group P3m1 with 12 atoms in the primitive cell, and ended within 0.03 Å of the higher symmetry of space group P-6m2.", "At its size, the gap in r²SCAN+rVV10 is typically 20 to 40% too narrow, by our tests, and can be under half the real one."]}, "run_times": {"this_property": ["Our DFT code, r²SCAN single point, 2 runs (12 atoms): 7 s (49 k-points) and 17 s (288 k-points) on 4 vCPUs (AMD EPYC).", "Our DFT code, r²SCAN single point with band energies, 4 runs (12 atoms): from 9 s (49 k-points, bands at 8 k-points) to 18 s (49 k-points, bands at 53 k-points) on 4 vCPUs (AMD EPYC), summing to 51 s.", "Our DFT code, HSE06 single point with band energies (12 atoms, 162 k-points, bands at 1 k-point): 66 s on 16 vCPUs (AMD EPYC).", "Our DFT code, r²SCAN DFPT Γ-point phonons, permittivity and Born charges with their ground state (12 atoms, 162 k-points, 162-point k-mesh for the density and further k-points of its own for the field's response): 47 s on 16 vCPUs (AMD EPYC).", "pydefect, finite-size charge corrections, 12 runs: 2 to 3 s each on 4 vCPUs (AMD EPYC), summing to 32 s.", "Its runs, timed or not, include those on the perfect crystal, and any on an element, but not those behind its hull of competing phases."]}}